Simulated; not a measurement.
{"formula": "K2O2", "space_group": "Cmce", "property": "relaxed structure and ground state", "method": {"name": "optB86b-vdW", "program": "VASP 6.6.1", "in_general": "The crystal is relaxed with density functional theory in VASP, a plane-wave PAW code, using optB86b-vdW, a nonlocal van der Waals functional, with spin. DFT starts from a learned potential's guess (PET-MAD or PET-OMat) where that lies near the starting structure, and from the starting structure too where the guess goes far. A few collinear magnetic orders are tried wherever a moment survives, and the relaxation keeps the starting symmetry unless such an order lowers it. All this is at 0 K, for perfectly ordered crystals, without zero-point energy, spin–orbit coupling or a Hubbard U. VASP gives the energies, forces and stresses, and our own optimiser moves the atoms and the cell, with the stress corrected for the finite cutoff."}, "notes": ["Its formula, as written here, counts as 2 formula units."], "structure": {"cell": {"a": 6.733, "b": 6.948, "c": 6.406}, "sites": [["K", "8e", 0.25, 0.1585, 0.25], ["O", "8f", 0, 0.088, 0.5705]], "relaxed_in": "optB86b-vdW", "starting_structure": "a measured one from the Crystallography Open Database", "before_relaxation": {"space_group": "Cmce", "cell": {"a": 6.736, "b": 7.001, "c": 6.479}, "sites": [["K", "8e", 0.25, 0.16, 0.25], ["O", "8f", 0, 0.088, 0.566]]}}, "values": {"volume_Å3_per_atom": 18.73, "density_g_per_cm3": 2.44, "formation_energy_eV_per_atom": -1.23, "band_gap_eV": 2.52, "least_direct_gap_eV": 2.59, "magnetic_order": "none"}, "measured": ["Measured at an unlisted temperature: a = 6.736 Å, b = 7.001 Å and c = 6.479 Å (Wyckoff, Crystal Structures, volume 1, 1963; COD 9008989). The relaxed volume is 1.9% smaller. In the measured cell, the relaxed fractional coordinates put every atom within 0.03 Å of its measured place."], "notes_on_the_results": {"notes": ["Relaxed K₂O₂ (its formula unit is taken as KO): space group Cmce, 8 atoms in the primitive cell, 18.73 Å³ per atom, 2.44 g/cm³", "Neighbours: K has 6 O (2 at 2.66, 2 at 2.69 and 2 at 2.70 Å). O has 1 O at 1.52 Å and 6 K (2 at 2.66, 2 at 2.69 and 2 at 2.70 Å). The shortest K–K distance is 3.37 Å.", "Formation energy: −1.230 eV per atom, from bcc K (space group Im-3m) and O₂ molecules.", "Magnetism: no moments survive from a start with parallel spins.", "Band gap (optB86b-vdW): 2.52 eV, indirect, from the zone-boundary point k = (0, 1, 0) to a point near k = (0, 0.33, 0). The least direct gap is 2.59 eV, at a point near k = (0, 0.33, 0). Here k is in the reciprocal axes of the conventional cell."]}, "run_times": {"this_calculation": ["VASP, optB86b-vdW single point, 2 runs (8 atoms): 27 s (32 k-points, spin-polarised, light settings) and 48 s (144 k-points) on 16 vCPUs (AMD EPYC).", "The learned potential PET-OMat, finite-difference Hessian to precondition DFT's relaxation (8 atoms): 10 s on 4 vCPUs (AMD EPYC).", "VASP, optB86b-vdW relaxation (8 atoms, 32 k-points, 3 steps): 59 s on 16 vCPUs (AMD EPYC).", "VASP, optB86b-vdW single point with band energies (8 atoms, 72 k-points, bands at 104 k-points): 77 s on 16 vCPUs (AMD EPYC).", "Together these used 57 vCPU-minutes."]}}